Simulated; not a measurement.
{"formula": "TeO2", "space_group": "Fdd2", "property": "phonon spectrum", "method": {"name": "harmonic phonons by finite displacements in r²SCAN", "program": "The DFT code for the forces and phonopy 4.13 for the interpolation, with our own scripts for the force constants and sums", "known_error": "In our tests of r²SCAN on insulators without moments, the highest optical frequency at Γ, without any longitudinal shift, was typically 1.3% from the measured one (91 crystals) and the entropy at 298 K 1.2% (62), with nine in ten within about 6 and 4%, but one soft polar mode was 30% too low."}, "notes": ["The force constants are from frozen waves at 12 distinct wavevectors, on a superlattice that is at least 16 Å across.", "The LO–TO splitting is from Born charges and ε∞ found by perturbation theory with r²SCAN.", "The sums over the modes are given whether or not the crystal survives to each temperature, and leave out anharmonicity and thermal expansion.", "An instability between the calculated wavevectors could be missed, as could a weak one to a uniform strain.", "The Debye temperature is that of a Debye spectrum with the same mean frequency, and can lie far from the usual one, which rests on the sound waves.", "Wavevectors q are in the reciprocal axes of the conventional cell. After ≡ comes the shortest equivalent one.", "The values leave out spin–orbit coupling.", "The remaining notes are on the crystal's structure and ground state.", "The gap in r²SCAN is typically 20 to 30% too narrow, by our tests."], "caution": "Some of these results are doubtful; see the notes after them.", "values": {"has_imaginary_modes": false, "highest_frequency_cm-1": 761, "optical_frequencies_at_gamma_cm-1": [142, 151, 162, 197, 215, 235, 270, 309, 345, 452, 467, 611, 634, 637, 757], "frequencies_at_zone_boundary_cm-1": {"q = (1/2, 1/2, 1/2)": [35, 63, 112, 129, 144, 151, 199, 217, 254, 296, 330, 417, 425, 464, 619, 634, 716, 756], "q = (0, 0, 1) ≡ (1, 1, 0)": [47, 47, 120, 120, 135, 135, 199, 199, 264, 264, 329, 329, 464, 464, 639, 639, 745, 745], "q = (0, 1, 0)": [48, 48, 130, 130, 141, 141, 220, 220, 294, 294, 404, 404, 480, 480, 626, 626, 748, 748], "q = (1, 0, 0)": [76, 76, 121, 121, 153, 153, 217, 217, 271, 271, 405, 405, 418, 418, 642, 642, 751, 751]}, "dispersion_cm-1": {"(ζ, 0, 0)": {"ζ = 0": [0, 0, 0, 142, 151, 162, 215, 235, 270, 309, 331, 346, 452, 467, 634, 637, 749, 757], "ζ = 1/4*": [19, 34, 45, 135, 155, 162, 216, 234, 270, 314, 323, 352, 453, 462, 633, 638, 749, 757], "ζ = 1/2*": [42, 66, 79, 126, 156, 162, 216, 229, 267, 304, 335, 367, 448, 451, 633, 641, 748, 756], "ζ = 3/4*": [60, 89, 97, 125, 153, 160, 216, 222, 266, 285, 374, 387, 431, 440, 638, 643, 749, 754], "ζ = 1": [76, 76, 121, 121, 153, 153, 217, 217, 271, 271, 405, 405, 418, 418, 642, 642, 751, 751]}, "(0, ζ, 0)": {"ζ = 0": [0, 0, 0, 147, 151, 162, 197, 215, 235, 309, 345, 452, 467, 513, 611, 634, 742, 757], "ζ = 1/4*": [6, 30, 37, 134, 150, 168, 207, 209, 246, 307, 347, 450, 469, 509, 611, 635, 742, 756], "ζ = 1/2*": [18, 57, 75, 113, 153, 166, 200, 228, 264, 305, 354, 443, 472, 497, 612, 637, 743, 754], "ζ = 3/4*": [31, 64, 111, 112, 147, 158, 206, 231, 281, 302, 375, 428, 476, 487, 617, 634, 744, 751], "ζ = 1": [48, 48, 130, 130, 141, 141, 220, 220, 294, 294, 404, 404, 480, 480, 626, 626, 748, 748]}, "(0, 0, ζ)": {"ζ = 0": [0, 0, 0, 142, 151, 162, 197, 215, 241, 270, 309, 345, 465, 467, 611, 637, 703, 757], "ζ = 1/4*": [16, 39, 57, 132, 151, 154, 204, 215, 238, 287, 310, 352, 461, 467, 616, 636, 701, 756], "ζ = 1/2": [33, 41, 95, 130, 132, 151, 191, 214, 240, 289, 306, 354, 456, 475, 616, 632, 707, 760], "ζ = 3/4*": [41, 52, 109, 124, 137, 138, 194, 209, 249, 287, 308, 349, 456, 473, 629, 636, 723, 758], "ζ = 1": [47, 47, 120, 120, 135, 135, 199, 199, 264, 264, 329, 329, 464, 464, 639, 639, 745, 745]}}, "density_of_states": {"bin_width_cm-1": 40, "percent_of_modes": [2, 10, 7, 14, 2, 11, 6, 5, 4, 4, 5, 9, 0, 0, 0, 10, 1, 2, 9, 0]}, "mean_frequency_cm-1": 333, "mean_frequency_by_element_cm-1": {"Te": 170, "O": 415}, "debye_temperature_of_the_mean_frequency_K": 639, "widest_gap_cm-1": 98, "branch_groups": [{"branches": 6, "range_cm-1": [0, 168], "kinetic_energy_percent": {"Te": 77, "O": 23}}, {"branches": 8, "range_cm-1": [191, 513], "kinetic_energy_percent": {"O": 87, "Te": 13}}, {"branches": 2, "range_cm-1": [611, 643], "kinetic_energy_percent": {"O": 89, "Te": 11}}, {"branches": 2, "range_cm-1": [701, 761], "kinetic_energy_percent": {"O": 92}}], "zero_point_energy_meV_per_atom": 62.0, "vibrational_free_energy_meV_per_atom": {"50 K": 62, "100 K": 59, "200 K": 46, "298 K": 26, "600 K": -73, "1000 K": -260}, "vibrational_entropy_J_per_K_mol_atoms": {"50 K": 2.7, "100 K": 7.5, "200 K": 16.3, "298 K": 23.4, "600 K": 38.5, "1000 K": 50.7}, "isochoric_heat_capacity_J_per_K_mol_atoms": {"50 K": 4.5, "100 K": 9.6, "200 K": 16.0, "298 K": 19.5, "600 K": 23.2, "1000 K": 24.3}, "isochoric_specific_heat_at_298_K_J_per_g_K": 0.366, "mean_on_site_force_constant_N_per_m": {"Te": 402, "O": 203}, "rms_displacement_along_one_axis_at_298_K_Å": null, "rms_displacement_along_one_axis_at_0_K_Å": null, "rms_displacement_by_axis_at_298_K_Å": null}, "measured": ["Measured on TeO2 (P43212): Debye temperature 232 K (calorimetric, specific heat down to 0.06 K).", "Measured on TeO2 (tetragonal, P41212): Debye temperature 232 K (single crystal, from elastic constants extrapolated to 0 K, ultrasonic elastic constants).", "Measured on TeO2 (tetragonal, P41212): Debye temperature 232 K (single crystal, calorimetric, low-temperature limit, from heat capacity at 0.06-0.28 K, relaxation calorimetry).", "Measured on TeO2 (P41212): heat capacity 15.89 cal/(mol K) (298 K).", "Measured on TeO2 (P41212): heat capacity 66.5 J/(mol K) (298 K).", "Measured on TeO2 (tetragonal, P41212): heat capacity 63.99 J/(mol K) (298 K).", "Measured on TeO2 (P41212): highest zone-centre phonon 786 cm⁻¹ (at 85 K, by Raman scattering, on a single crystal).", "Measured on TeO2 (alpha-TeO2 tetragonal, P41212): highest zone-centre phonon 784 cm⁻¹ (single crystal, polarized Raman).", "Measured on TeO2 (P43212): highest zone-centre phonon 786 cm⁻¹ (single crystal, 85 K, Raman scattering).", "Measured on TeO2 (P41212): standard entropy 17.7 cal/(mol K) (298 K).", "Measured on TeO2 (tetragonal, P41212): standard entropy 70.1 J/(mol K) (298 K).", "Measured on TeO2 (P41212): standard entropy 16.99 cal/(mol K) (298 K)."], "structure": {"cell": {"a": 8.207, "b": 10.389, "c": 4.496}, "sites": [["Te", "8a", 0, 0, 0], ["O", "16b", 0.1015, 0.1879, 0.9641]], "relaxed_in": "r²SCAN", "starting_structure": "a calculated one from the Alexandria database"}, "ground_state": {"method": "r²SCAN", "program": "dft", "energy_above_hull_meV_per_atom": 15, "magnetic_order": "none"}, "notes_on_the_results": {"notes": ["No mode is imaginary at the wavevectors that were calculated. Between them the interpolation dips to 7i cm⁻¹ in a few modes, which is probably its own error.", "The optical frequencies at Γ are without the shift of the longitudinal modes, which takes none above the highest.", "The zone's boundary is listed only where a wave doubles the cell. The softest mode there has 83% of its kinetic energy on Te and 17% on O. Te moves furthest.", "The displacements are unsettled and may be far off, and the sums at 50 to 200 K are less sure than the rest, since they rest on the longest waves, which the interpolation makes too soft.", "The dispersion's lines are in the reciprocal axes of the conventional cell, and run from Γ up to the wave that doubles the primitive cell. A point with * is interpolated, which is least sure for the lowest branches, and can make a real mode imaginary. At ζ = 0 the longitudinal modes have their shift for that direction. Here the interpolation may well make the lowest modes too soft.", "The remaining notes are on the crystal's structure and ground state.", "The crystal lies 15 meV per atom above another structure of this formula, a measured one (COD 1520934) in space group P2_12_12_1.", "Another structure of this formula, a measured one (COD 1530871) in space group P4_32_12, lies 14 meV per atom below the crystal."]}, "run_times": {"this_property": ["r²SCAN single point, 63 runs: from 7 s (6 atoms, 128 k-points) to 36 s (24 atoms, 32 k-points) on 4 vCPUs (AMD EPYC), summing to 19 min.", "r²SCAN single point, 36 runs (48 atoms, 16 k-points): 17 to 30 s each on 16 vCPUs (AMD EPYC), summing to 13 min.", "r²SCAN DFPT permittivity and Born charges with their ground state (6 atoms, 5×5×5 k-mesh, further k-points of its own for the field's response): 12 s on 4 vCPUs (AMD EPYC).", "phonopy, phonon spectrum and thermal properties from given force constants (6 atoms): 3 s on 4 vCPUs (Intel Xeon).", "phonopy, phonon density of states from given force constants (6 atoms): 2 s on 4 vCPUs (Intel Xeon).", "phonopy, phonon dispersion from given force constants (6 atoms): 1 s on 4 vCPUs (Intel Xeon).", "Together these used 4.8 vCPU-hours."]}}